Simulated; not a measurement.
{"material": "amorphous ZrSiO₄", "defect": "interstitial N", "method": "These results are calculated by density functional theory, in the hybrid HSE06 unless a key names another functional. The film is modelled by 6 periodic cells, with no surface, which were chosen from 8 for a low energy, a wide gap and few dangling bonds. First the learned potential PET-MAD-S 1.6 quenched them from the melt at about 70 K/ps, with springs to keep hot anions from pairing. r²SCAN then aged each by keeping whichever of over 100 local disturbances lowered it, and r²SCAN+rVV10 relaxed it to zero stress. Plain r²SCAN then relaxed its atoms once more. Each site is a random hollow of a cell. The film only relaxes about the defect, and isn't melted or annealed with it, so an impurity that was there during growth may be bonded otherwise. The search can move the defect by a bond or more, and to another place at each charge. Our plane-wave PAW DFT code relaxed each charge at fixed volume and spin, first in r²SCAN (500 eV) from distorted starts and from the neighbouring charges' structures, and then in HSE06 (450 eV) from the best of those, at Γ. Spin–orbit coupling and zero-point motion are left out. Charged cells have Kumagai and Oba's correction, and vertical levels that of Gake et al., both in our own code, with the film's dielectric constants from perturbation theory in r²SCAN, at Γ in one to three of its cells.", "known_error": "In our tests, mostly on vacancies, H and main-group guests in oxides and nitrides, a site's thermodynamic level in HSE06 moved by 0.05 eV in VASP at the same structures (root mean square), by 0.2 in a cell four times as large, and by 0.2 with 60% more starts, which moved a mean of six sites by 0.1. Most hardly moved, and a few by 1 eV or more. Those starts moved HSE06's vertical levels by 0.4 eV, and formation energies in both HSE06 and r²SCAN by 0.2, apart from two sites in Si₃N₄. Where we compared them, HSE06's gaps of such cells lay from about 1.5 eV under measured ones (SiO₂ and AlN) to about 1 over (Nb₂O₅), so whether a level near an edge is in a real film's gap isn't settled.", "check_against_measurements": "In HSE06, eleven vertical levels in amorphous oxides were 0.9 eV from measured absorption, photoemission and detrapping energies (root mean square), which misses our bar of 0.6, though an absorption also has the attraction that these leave out. The error in a change was 1.2 eV, against 2.1 for predicting none. HSE06's thermodynamic levels in two silicate glasses failed against redox potentials in melts: under 80% of pairs were in order, and changes were worse than predicting none. A melt compensates each charge and these cells don't, and the errors follow the defect's charge, by about 1 eV for each unit.", "definitions": "A level is the Fermi level at which two relaxed charges are equal in energy, whatever barrier lies between them. A vertical level keeps the atoms of its first charge, and has no attraction between electron and hole. Each method's edges are its own highest filled and lowest empty levels of the same cell with nothing added. They can be tail states, and they and the film's own traps can lie on the miscoordinated atoms that a fast quench leaves. U is the level at which a charge gains an electron less that at which it loses one. It is given only at sites where every carrier is on or beside the defect, so its mean needn't be the difference of the mean levels. A carrier counts as spread if under about half of it lies in a sphere of 15 atoms' volume. So small a cell can't hold a shallow, hydrogen-like state. A state with no unpaired electron is spin-restricted. Each method has its own state of each charge, which is the lowest that it found, except that one with a spread carrier has to be 0.7 eV lower to count, and one with a carrier trapped elsewhere 0.5 eV. Charges that weren't tried can be lower, as the film itself can trap further carriers. A bond is any contact within 0.45 Å of the covalent radii's sum that no third atom bridges at over 80°. Formation energies have the Fermi level at the method's own valence edge, and exchange atoms with N₂ molecules. They leave out what the glass itself gained, where undoing the defect shows a gain.", "charges_tried": ["+1", "0", "−1", "−2", "−3"], "sites": 6, "levels": [{"charges": "+1/0", "above_valence_edge_in_hse06_ev": {"mean": 2.45, "standard_deviation": 0.53, "sites": 6}, "below_conduction_edge_in_hse06_ev": {"mean": 3.12, "standard_deviation": 0.52, "sites": 6}, "above_valence_edge_by_site_in_hse06_ev": [2.87, 2.3, 3.31, 2.2, 1.99, 2.02], "above_valence_edge_in_r2scan_ev": {"mean": 1.63, "standard_deviation": 0.5, "sites": 6}}, {"charges": "0/−1", "above_valence_edge_in_hse06_ev": {"mean": 2.91, "standard_deviation": 0.3, "sites": 6}, "below_conduction_edge_in_hse06_ev": {"mean": 2.66, "standard_deviation": 0.28, "sites": 6}, "above_valence_edge_by_site_in_hse06_ev": [2.8, 2.98, 2.52, 2.68, 3.25, 3.25], "above_valence_edge_in_r2scan_ev": {"mean": 2.04, "standard_deviation": 0.3, "sites": 6}}, {"charges": "−1/−2", "above_valence_edge_in_hse06_ev": {"mean": 3.96, "standard_deviation": 0.31, "sites": 6}, "below_conduction_edge_in_hse06_ev": {"mean": 1.6, "standard_deviation": 0.32, "sites": 6}, "above_valence_edge_by_site_in_hse06_ev": [3.67, 4.06, 4.06, 3.88, 3.64, 4.49], "above_valence_edge_in_r2scan_ev": {"mean": 3.02, "standard_deviation": 0.26, "sites": 6}}, {"charges": "−2/−3", "above_valence_edge_in_hse06_ev": {"mean": 3.11, "standard_deviation": 0.32, "sites": 6}, "below_conduction_edge_in_hse06_ev": {"mean": 2.46, "standard_deviation": 0.29, "sites": 6}, "above_valence_edge_by_site_in_hse06_ev": [2.93, 2.98, 3.67, 2.84, 2.93, 3.29], "above_valence_edge_in_r2scan_ev": {"mean": 2.4, "standard_deviation": 0.31, "sites": 6}}, {"charges": "+1/−1", "above_valence_edge_in_hse06_ev": {"mean": 2.68, "standard_deviation": 0.17, "sites": 6}, "below_conduction_edge_in_hse06_ev": {"mean": 2.89, "standard_deviation": 0.13, "sites": 6}, "above_valence_edge_by_site_in_hse06_ev": [2.83, 2.64, 2.92, 2.44, 2.62, 2.63], "above_valence_edge_in_r2scan_ev": {"mean": 1.83, "standard_deviation": 0.16, "sites": 6}}, {"charges": "−1/−3", "above_valence_edge_in_hse06_ev": {"mean": 3.54, "standard_deviation": 0.28, "sites": 6}, "below_conduction_edge_in_hse06_ev": {"mean": 2.03, "standard_deviation": 0.26, "sites": 6}, "above_valence_edge_by_site_in_hse06_ev": [3.3, 3.52, 3.86, 3.36, 3.28, 3.89], "above_valence_edge_in_r2scan_ev": {"mean": 2.71, "standard_deviation": 0.25, "sites": 6}}], "vertical_levels": [{"from_charge": "+1", "to_charge": "0", "above_valence_edge_in_hse06_ev": {"mean": 4.14, "standard_deviation": 0.62, "sites": 6}, "below_conduction_edge_in_hse06_ev": {"mean": 1.43, "standard_deviation": 0.59, "sites": 6}, "above_valence_edge_by_site_in_hse06_ev": [4.58, 3.76, 5.19, 3.72, 3.96, 3.61]}, {"from_charge": "0", "to_charge": "+1", "above_valence_edge_in_hse06_ev": {"mean": 0.82, "standard_deviation": 0.44, "sites": 6}, "below_conduction_edge_in_hse06_ev": {"mean": 4.75, "standard_deviation": 0.44, "sites": 6}, "above_valence_edge_by_site_in_hse06_ev": [0.91, 0.82, 1.6, 0.62, 0.3, 0.68]}, {"from_charge": "0", "to_charge": "−1", "above_valence_edge_in_hse06_ev": {"mean": 5.22, "standard_deviation": 0.32, "sites": 6}, "below_conduction_edge_in_hse06_ev": {"mean": 0.34, "standard_deviation": 0.26, "sites": 6}, "above_valence_edge_by_site_in_hse06_ev": [5.25, 5.32, 5.55, 4.67, 5.5, 5.05]}, {"from_charge": "−1", "to_charge": "0", "above_valence_edge_in_hse06_ev": {"mean": 0.87, "standard_deviation": 0.41, "sites": 6}, "below_conduction_edge_in_hse06_ev": {"mean": 4.69, "standard_deviation": 0.46, "sites": 6}, "above_valence_edge_by_site_in_hse06_ev": [0.6, 0.47, 0.85, 1.27, 1.47, 0.58]}, {"from_charge": "−2", "to_charge": "−1", "above_valence_edge_in_hse06_ev": {"mean": 0.82, "standard_deviation": 0.41, "sites": 5}, "below_conduction_edge_in_hse06_ev": {"mean": 4.74, "standard_deviation": 0.36, "sites": 5}, "above_valence_edge_by_site_in_hse06_ev": [0.57, 0.35, 1.22, 0.67, null, 1.26], "notes_on_hse06": ["At 1 of the 6 sites there is no value, as a carrier lay away from the defect, the orbital nearest the gap wasn't the defect's, the changed state wasn't found on it, or a calculation failed. The mean leaves such sites out."]}, {"from_charge": "−2", "to_charge": "−3", "above_valence_edge_in_hse06_ev": {"mean": 4.85, "standard_deviation": 0.63, "sites": 6}, "below_conduction_edge_in_hse06_ev": {"mean": 0.72, "standard_deviation": 0.57, "sites": 6}, "above_valence_edge_by_site_in_hse06_ev": [4.4, 4.64, 5.63, 4.3, 4.47, 5.66], "notes_on_hse06": ["At 1 of the 6 sites it lies within the conduction band."]}, {"from_charge": "−3", "to_charge": "−2", "above_valence_edge_in_hse06_ev": {"mean": 1.67, "standard_deviation": 0.35, "sites": 6}, "below_conduction_edge_in_hse06_ev": {"mean": 3.9, "standard_deviation": 0.31, "sites": 6}, "above_valence_edge_by_site_in_hse06_ev": [1.6, 1.14, 2.08, 1.56, 1.58, 2.04]}], "u_by_charge_in_hse06_ev": {"0": {"mean": 0.46, "standard_deviation": 0.79, "sites": 6}, "−1": {"mean": 1.05, "standard_deviation": 0.39, "sites": 6}, "−2": {"mean": -0.86, "standard_deviation": 0.3, "sites": 6}}, "states_in_hse06": [{"charge": "+1", "sites_by_where_its_carriers_lie": {"on or beside the defect": 6}, "sites_where_it_is_the_lowest_of_the_charges_tried_somewhere_in_the_gap": 6, "sites_by_unpaired_electrons": {"2": 3, "0": 3}, "sites_by_element_with_most_spin": {"N": 3}, "sites_with_a_new_bond_between_anions": {"N–O": 6}, "spin_on_the_added_N_where_the_state_has_unpaired_electrons": {"mean": 1.26, "standard_deviation": 0.2, "sites": 3}, "bonds_of_the_added_N": {"Zr": {"mean_number": 1.5, "mean_length_angstrom": 2.32}, "O": {"mean_number": 1.0, "mean_length_angstrom": 1.22}, "Si": {"mean_number": 0.2, "mean_length_angstrom": 1.88}}, "formation_energy_in_hse06_ev": {"mean": 1.17, "standard_deviation": 0.33, "sites": 6}, "formation_energy_in_r2scan_ev": {"mean": 1.83, "standard_deviation": 0.31, "sites": 6}}, {"charge": "0", "sites_by_where_its_carriers_lie": {"on or beside the defect": 6}, "sites_where_it_is_the_lowest_of_the_charges_tried_somewhere_in_the_gap": 4, "sites_by_unpaired_electrons": {"1": 6}, "sites_by_element_with_most_spin": {"N": 6}, "sites_with_a_new_bond_between_anions": {"N–O": 6}, "spin_on_the_added_N_where_the_state_has_unpaired_electrons": {"mean": 0.6, "standard_deviation": 0.09, "sites": 6}, "bonds_of_the_added_N": {"Zr": {"mean_number": 1.8, "mean_length_angstrom": 2.24}, "O": {"mean_number": 1.0, "mean_length_angstrom": 1.31}, "Si": {"mean_number": 0.2, "mean_length_angstrom": 1.76}}, "formation_energy_in_hse06_ev": {"mean": 3.62, "standard_deviation": 0.22, "sites": 6}, "formation_energy_in_r2scan_ev": {"mean": 3.46, "standard_deviation": 0.22, "sites": 6}}, {"charge": "−1", "sites_by_where_its_carriers_lie": {"on or beside the defect": 6}, "sites_where_it_is_the_lowest_of_the_charges_tried_somewhere_in_the_gap": 6, "sites_by_unpaired_electrons": {"0": 6}, "sites_with_a_new_bond_between_anions": {"N–O": 6}, "bonds_of_the_added_N": {"Zr": {"mean_number": 2.3, "mean_length_angstrom": 2.17}, "O": {"mean_number": 1.0, "mean_length_angstrom": 1.46}, "Si": {"mean_number": 0.3, "mean_length_angstrom": 1.72}}, "formation_energy_in_hse06_ev": {"mean": 6.54, "standard_deviation": 0.19, "sites": 6}, "formation_energy_in_r2scan_ev": {"mean": 5.49, "standard_deviation": 0.24, "sites": 6}}, {"charge": "−2", "sites_by_where_its_carriers_lie": {"on or beside the defect": 6}, "sites_where_it_is_the_lowest_of_the_charges_tried_somewhere_in_the_gap": 0, "sites_by_unpaired_electrons": {"1": 6}, "sites_by_element_with_most_spin": {"N": 6}, "spin_on_the_added_N_where_the_state_has_unpaired_electrons": {"mean": 0.8, "standard_deviation": 0.08, "sites": 6}, "bonds_of_the_added_N": {"Zr": {"mean_number": 2.5, "mean_length_angstrom": 2.24}, "Si": {"mean_number": 0.5, "mean_length_angstrom": 1.72}}, "formation_energy_in_hse06_ev": {"mean": 10.5, "standard_deviation": 0.36, "sites": 6}, "formation_energy_in_r2scan_ev": {"mean": 8.51, "standard_deviation": 0.33, "sites": 6}}, {"charge": "−3", "sites_where_it_is_the_lowest_of_the_charges_tried_somewhere_in_the_gap": 6, "sites_by_unpaired_electrons": {"0": 6}, "bonds_of_the_added_N": {"Zr": {"mean_number": 2.3, "mean_length_angstrom": 2.12}, "Si": {"mean_number": 0.8, "mean_length_angstrom": 1.73}}, "formation_energy_in_hse06_ev": {"mean": 13.61, "standard_deviation": 0.6, "sites": 6}, "formation_energy_in_r2scan_ev": {"mean": 10.91, "standard_deviation": 0.58, "sites": 6}}], "film": {"cells": 6, "atoms_in_a_cell": {"O": 72, "Si": 18, "Zr": 18}, "atoms_of_all_its_cells_by_number_of_bonds_in_r2scan": {"O": {"2": 202, "3": 216, "4": 14}, "Si": {"4": 105, "5": 3}, "Zr": {"5": 14, "6": 57, "7": 35, "8": 2}}, "density_in_r2scan_rvv10_g_per_cm3": 3.78, "static_dielectric_constant_in_r2scan": 10.42, "electronic_dielectric_constant_in_r2scan": 3.32, "gap_in_hse06_ev": 5.57, "gap_in_r2scan_ev": 4.33, "cells_found_to_trap_one_hole_stably_with_nothing_added_in_hse06": "6 of 6", "level_of_that_hole_above_valence_edge_in_hse06_ev": {"mean": 0.85, "standard_deviation": 0.1, "sites": 6}, "cells_found_to_trap_one_electron_stably_with_nothing_added_in_hse06": "6 of 6", "level_of_that_electron_above_valence_edge_in_hse06_ev": {"mean": 5.01, "standard_deviation": 0.16, "sites": 6}}, "run_times": ["a batch of r²SCAN relaxations in our DFT code, 262 runs (108 to 109 atoms): 12 to 1,000 s each on 16 vCPUs (AMD EPYC, Intel Xeon).", "a batch of HSE06 relaxations in our DFT code, 51 runs (2 to 109 atoms): 13 to 441 s each on 16 vCPUs (AMD EPYC, Intel Xeon).", "a batch of HSE06 single points in our DFT code, 6 runs (109 atoms): 332 to 729 s each on 16 vCPUs (AMD EPYC, Intel Xeon)."]}